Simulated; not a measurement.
{"formula": "CaMg2Au4Zn", "space_group": "R-3m", "property": "orbital make-up of the electronic states", "method": {"name": "r²SCAN, with Löwdin's projections of the states", "program": "our DFT code", "known_error": "In our tests on 61 crystals, our DFT code and VASP agreed within 0.05 eV on a centre and 1 point on a share nine times in ten, but another choice of orbitals often changes a share by 10 to 60% of itself, and typically moves a centre by 0.1 eV, or by 0.3 for an early metal's d and 0.7 for a metal's p."}, "notes": ["Our DFT code projects the states on free atoms' orbitals, made orthogonal by Löwdin's method, and our own script averages over energy, so counts and shares are approximate.", "A shell's centre is the mean energy of the middle 80% of its filled states, over all its element's atoms, and its marks are the means around their 10% and 90% points. Its count includes its share of the bonds, so a formally empty shell has one too.", "In our tests against measurement (in arXiv:1505.05245 and arXiv:2007.11150), r²SCAN put the d states of Zn and Cd 1.6 to 3.2 eV too high.", "Energies are from the Fermi level, and states are counted down to −12 eV, or −17 for Zn 3d. A shell may have gaps between its marks, so its centre is a mean and needn't be a level. Weight in a distant band can pull a mark far out, and the centre too.", "Densities of states are of both spins, and are converged to about 5%, except beside narrow peaks and in dips. Those at the Fermi level are averaged over about 0.1 eV, so beside a steep edge they take in its tail.", "The empty d shell of Ca is projected on for the shares, and not for the counts.", "The d shell of Ca is wide enough to take in part of the neighbours' states, so its weight at the Fermi level can be too high.", "These states are calculated without spin–orbit coupling, which would split Au 5d."], "caution": "Some of these results are doubtful; see the notes after them.", "structure": {"cell": {"a": 4.567, "c": 25.562}, "sites": [["Ca", "3a", 0, 0, 0], ["Mg", "6c", 0, 0, 0.24], ["Au", "6c", 0, 0, 0.1299], ["Au", "6c", 0, 0, 0.3977], ["Zn", "3b", 0, 0, 0.5]], "relaxed_in": "r²SCAN", "starting_structure": "a calculated one from the Alexandria database"}, "values": {"filled_shells": {"Au 5d": {"electrons_per_atom": 9.8, "centre_eV": -4.92, "lower_mark_eV": -6.1, "upper_mark_eV": -3.8}, "Zn 3d": {"electrons_per_atom": 10.0, "centre_eV": -7.78, "lower_mark_eV": -7.9, "upper_mark_eV": -6.7}}, "states_at_the_fermi_level_per_eV_per_atom": 0.29, "mean_states_per_eV_per_atom_in_ranges_from_the_fermi_level": {"−1.5 to 0 eV": 0.29, "−0.3 to 0 eV": 0.3, "0 to 0.3 eV": 0.32, "0 to 1.5 eV": 0.32}, "shares_at_the_fermi_level_percent": {"Ca 3d": 17, "Au 5d": 8, "the rest": 76}, "states_at_the_fermi_level_per_eV_per_atom_of_its_element": {"Ca 3d": 0.38, "Au 5d": 0.043, "Zn 3d": 0.004}}, "ground_state": {"method": "r²SCAN", "program": "our DFT code", "energy_above_hull_meV_per_atom": 71, "magnetic_order": "none"}, "notes_on_the_results": {"notes": ["Within 1.5 eV of the Fermi level the density of states, per eV and atom and averaged over about 0.1 eV, is highest (0.38) at the upper end of that range. Within 1.5 eV of the Fermi level it is lowest (0.26) at −0.50 eV.", "The rest of the states lies in shells that aren't named, such as most elements' outer s, or in no orbital, as between the atoms. At the Fermi level it is so large that the named shells are a poor description. Most metals' empty p shells aren't projected on, so their neighbours' counts and shares take in part of that weight."]}, "run_times": {"this_property": ["Our DFT code, r²SCAN single point with density of states, 2 runs (8 atoms, 9×9×9 k-mesh, 17×17×17 k-mesh for the density of states): 32 to 51 s each on 16 vCPUs (Intel Xeon).", "Of these, the runs added for the analysis of the shells (methods run: r²SCAN) used 8.5 vCPU-minutes.", "Of these, the runs added for the analysis of the Fermi level (methods run: r²SCAN) used 14 vCPU-minutes.", "A calculation may also rest on runs that weren't added for it."]}}